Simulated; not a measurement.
{"defect": "P in place of In (an antisite)", "place": "3.8 Å into the InP from interface 1, the (001) interface of In₀.₅Ga₀.₅As under InP", "stack": "In₀.₅Ga₀.₅As on InP(001)", "series": ["P on the In site of InP in a stack of In₀.₅Ga₀.₅As on InP(001), by its depth at interface 1, the (001) interface of In₀.₅Ga₀.₅As under InP"], "model": "The clean cell has 192 atoms and is 11.8 × 11.8 Å in the plane. It repeats 19 Å of In₀.₅Ga₀.₅As and 16 Å of InP, with no vacuum. The cell is a coherent (001) superlattice of 19 Å of In₀.₅Ga₀.₅As and 16 Å of InP, with InP's r²SCAN lattice constant in the plane (a = 5.907 Å). The In₀.₅Ga₀.₅As is stretched by 0.3%. An alloy is ordered, so that each site's four neighbours have their sublattice's mean composition, and its band edges differ somewhat from a random one's. Both interfaces have In–As bonds. It was built from the ideal lattices, and r²SCAN relaxed its atoms and its period.", "method": "Plane-wave PAW DFT in our DFT code, with waves that fade out about a cutoff of 510 eV and end at 561, the one k-point (¼, ¼, ¼) and 0.01 eV of Gaussian smearing. The meta-GGA r²SCAN and the screened hybrid HSE06 each relaxed all the atoms, at a fixed lattice. The learned potential PET-MAD, which knows no charge, relaxed 46 starts near this site and proposed 20 forms. Rough neutral single points, and then the relaxed states' orbitals, suggested which charges could be stable with the Fermi level between about -0.5 and 1.2 eV on HSE06's scale below. No charge past ±4 was tried, nor past ±2 in a cell that differs from the clean one only by an O atom or an added H. r²SCAN relaxed the likeliest forms, and some that were built by rule, with the charge +2, +1, 0, −1 or −2. In each charge that it held, it also relaxed any new form among the lowest two that another learned potential found from those forms and 32 or more distortions. That search had two rounds, whose starts and forms are counted together, repeats included. The second had more and other distortions, and handed up to twice as many forms to r²SCAN. HSE06 relaxed the lowest of them and further starts, with the charge +2, +1, 0, −1 or −2. Each charge's lowest state was then solved again, in every functional, with a free spin and a search for lower electronic states. A charge counts only if it stays at the defect. Its periodic images are removed by this study's own solution of Komsa and Pasquarello's model, with a Gaussian charge and a fitted dipole between layers of calculated permittivity, lined up at the far atoms. As a check, HSE06 relaxed each state again in a cell of twice the area, without that search. A layer's band edges are calculated apart, in the same functional on a k-mesh, and lined up by the potential at its inner atoms. They are the bulk material's, and lack a thin layer's confinement, though a monolayer's are those of the lone sheet. A crystal's have r²SCAN's shift from spin–orbit coupling, which nothing else has, and a glass's lie in the tails of its bands. No energy has vibrations or temperature.", "known_errors": "Against 10 measured levels of dangling bonds at Si and SiC under SiO₂, HSE06 was 0.58 eV off on average (28% of the gap). That failed our check, as it did no better between like cases than predicting no change. On Si its +1/0 levels were on average 0.31 eV too low (28%), and its 0/−1 levels 0.13 eV too high (12%). On SiC those of a C adatom over a second-layer C, which may not be the measured centre, were 2.01 eV too high (62%). Against 46 measured levels of main-group defects in bulk crystals, placed in the middle of such stacks' channels, HSE06 gave a value for 43, and was 0.13 eV off on average (7% of the gap). That missed our marks, but beat predicting no change between like cases. Against 24 measured levels of transition metals placed likewise, HSE06 was 0.18 eV off on average (13% of the gap). That passed our check. Against 7 measured valence offsets of heterojunctions, HSE06 was 0.12 eV off on average (23% of their size). That missed our marks, but beat predicting no change between like cases. HSE06's isotropic hyperfine couplings were a median of 22% from 9 measured ones. That missed our marks, but beat predicting no change between like cases. This stack's HSE06 barrier for holes from In₀.₅Ga₀.₅As into InP, as a mean over its interfaces, is 0.11 eV (33%) over the median of 3 laboratories' measurements. A 4×4 k-mesh moved r²SCAN's formation energies of seven defects by up to 0.03 eV (about 1%) in a stack on Si that is 12 Å wide, and a Si vacancy's by 0.18 eV (about 5%) in one of 11 Å. The search for forms had one round unless the method says two, and it can miss a lower one, above all in a glass. After one round, a harder search put some charge over 0.1 eV lower in r²SCAN in 18 of 70 random defects, by 0.55 eV on average (19% of those formation energies) and up to 1.3. After two, a third round did so in 8 of 50 others, by 0.47 eV on average (23% of those formation energies) and up to 1.0. A state with fewer than two unpaired electrons had our DFT code's light search for lower electronic states, and its standard one lowered none of 180 such states. In 139 defects, VASP's r²SCAN levels on the same structures differed by 0.02 eV on average (0.8% of the first layer's HSE06 gap).", "notes": ["At a level outside the gap of In₀.₅Ga₀.₅As, one of the two charges would in time give its carrier to those bands. It stays at the defect here, since this thin cell's gap is wider or its own atoms hold it."], "conventions": "Edges, levels and orbitals count from each functional's own valence edge of In₀.₅Ga₀.₅As, where that layer comes nearest to the defect. A formation energy has the Fermi level there, and exchanges atoms with black P and tetragonal In. A solid element has its r²SCAN structure, a dense k-mesh, and no spin unless it's Cr, Mn, Fe, Co or Ni. A hybrid's energy for a metal is a doubtful zero, as the program often warned there of an unstable state, and its search lowered Co and Ni by 0.1 to 0.3 eV an atom. Atoms keep their numbers in the clean stack. The near atoms' places count from the defect's centre, with z across the layers. Each is at its periodic image nearest that, so a bond may cross the cell's edge. An IAO charge is an atom's charge in our DFT code's intrinsic atomic orbitals. A distortion includes any shift of whole layers against each other, which so small a cell can exaggerate.", "the_site_in_the_clean_stack_in_HSE06": {"atoms": [{"atom": "In127", "bonds_angstrom": ["P 2.558", "P 2.558", "P 2.563", "P 2.563"], "bond_angles_degrees": [108.7, 109.2, 109.2, 109.5, 109.5, 110.7], "iao_charge": 0.32}]}, "band_edges_eV": {"HSE06": {"In₀.₅Ga₀.₅As": {"valence": 0.0, "conduction": 0.51}, "InP": {"valence": -0.46, "conduction": 0.86}}, "HISS": {"In₀.₅Ga₀.₅As": {"valence": 0.0, "conduction": 0.83}, "InP": {"valence": -0.5, "conduction": 1.2}}, "TASK": {"In₀.₅Ga₀.₅As": {"valence": 0.0, "conduction": 0.82}, "InP": {"valence": -0.47, "conduction": 1.32}}, "r²SCAN": {"In₀.₅Ga₀.₅As": {"valence": 0.0}, "InP": {"valence": -0.42, "conduction": 0.58}}, "G₀W₀ from HSE06, in the bulk crystal, on HSE06's scale, with no like correction to the defect's levels": {"known_error": "G₀W₀'s edges aren't shown to be better than the hybrids'. It has no vertex terms or vibrations, its gap of Si is 1.41 eV, or 26% over the 1.12 measured at room temperature, and a start from r²SCAN made seven crystals' gaps 6 to 15% narrower.", "In₀.₅Ga₀.₅As": {"valence": -0.54, "conduction": 0.13}, "InP": {"valence": -1.03, "conduction": 0.44}}}, "lowest held charges as the Fermi level rises through the gap of In₀.₅Ga₀.₅As": {"HSE06": ["+2", "+1"], "HISS": ["+2", "+1", "0"], "TASK": ["+2", "+1", "0"], "r²SCAN": ["+2"]}, "charge_transition_levels": [{"charges": "+2/+1", "eV": {"HSE06": 0.43, "HISS": 0.56, "TASK": 0.37, "r²SCAN": 0.2}, "against In₀.₅Ga₀.₅As": {"in the gap": ["HSE06", "HISS", "TASK"], "over the conduction edge": ["r²SCAN"]}, "in_HSE06": {"both_charges_can_be_the_lowest": true, "mass_weighted_distortion_angstrom_root_u": 4.2, "note": "The two charges differ in their bonds, so the distortion and any relaxation energy include that rebonding, which may have a barrier.", "from the edges of In₀.₅Ga₀.₅As, eV": {"over_valence": 0.43, "under_conduction": 0.08}, "from the edges of InP, eV": {"over_valence": 0.89, "under_conduction": 0.43}, "at the fixed atoms of charge +2": {"vertical_level_eV": 0.71, "relaxation_energy_eV": 0.28}, "at the fixed atoms of charge +1": {"vertical_level_eV": -0.06, "relaxation_energy_eV": 0.49}, "eV in a cell of twice the area": 0.46}}, {"charges": "+1/0", "eV": {"HSE06": 0.54, "HISS": 0.69, "TASK": 0.49, "r²SCAN": 0.35}, "against In₀.₅Ga₀.₅As": {"over the conduction edge": ["HSE06", "r²SCAN"], "in the gap": ["HISS", "TASK"]}, "in_HSE06": {"both_charges_can_be_the_lowest": true, "mass_weighted_distortion_angstrom_root_u": 3.9, "from the edges of In₀.₅Ga₀.₅As, eV": {"over_valence": 0.54, "under_conduction": -0.02}, "from the edges of InP, eV": {"over_valence": 1.0, "under_conduction": 0.32}, "at the fixed atoms of charge +1": {"vertical_level_eV": 0.76, "relaxation_energy_eV": 0.22}, "at the fixed atoms of charge 0": {"vertical_level_eV": 0.33, "relaxation_energy_eV": 0.21}, "eV in a cell of twice the area": 0.58}}, {"charges": "0/−1", "eV": {"HSE06": 1.26, "HISS": 1.48, "TASK": 1.16, "r²SCAN": 0.97}, "against In₀.₅Ga₀.₅As": {"over the conduction edge": ["HSE06", "HISS", "TASK", "r²SCAN"]}, "in_HSE06": {"both_charges_can_be_the_lowest": true, "mass_weighted_distortion_angstrom_root_u": 10.4, "note": "The two charges differ in their bonds, so the distortion and any relaxation energy include that rebonding, which may have a barrier.", "from the edges of In₀.₅Ga₀.₅As, eV": {"over_valence": 1.26, "under_conduction": -0.75}, "from the edges of InP, eV": {"over_valence": 1.73, "under_conduction": -0.41}, "at the fixed atoms of charge −1": {"vertical_level_eV": 0.85, "relaxation_energy_eV": 0.41}, "eV in a cell of twice the area": 1.25}}], "U = E(q+1) + E(q−1) − 2E(q), in eV, by q": {"+1": {"HSE06": 0.1, "HISS": 0.13, "TASK": 0.12, "r²SCAN": 0.16}, "0": {"HSE06": 0.73, "HISS": 0.79, "TASK": 0.67, "r²SCAN": 0.62}}, "charge_states": [{"charge": "+2", "formation_energy_eV": {"HSE06": 1.79, "HISS": 1.91, "r²SCAN": 2.21}, "in_HSE06": {"net_spin_moment_mu_B": 0, "atoms": [{"atom": "P193", "bonds_angstrom": {"P135": 2.253, "P132": 2.253, "P115": 2.258, "P120": 2.258}, "bond_angles_degrees": [109.2, 109.2, 109.2, 109.5, 109.5, 110.1], "iao_charge": 0.47}], "new_bonds_angstrom": {"P115–P193": 2.26, "P120–P193": 2.26, "P132–P193": 2.25, "P135–P193": 2.25}, "largest_move_of_a_host_atom_angstrom": {"within 5 Å": 0.32, "beyond": 0.08}, "localised_orbitals": [{"eV": 0.68, "spin": "both", "filling": 0.0, "share_on_the_near_atoms": 0.65, "largest_shares": {"P115": 0.11, "P120": 0.11, "P193": 0.11, "P132": 0.07}}], "included_correction_for_periodic_images_eV": 0.12, "near_atoms_angstrom": {"P193": [0.1, -0.13, -0.07], "P115": [-1.21, 1.19, -1.37], "P135": [1.4, 1.17, 1.23], "P132": [-1.2, -1.43, 1.23], "P120": [1.4, -1.44, -1.37], "In123": [-2.83, 2.8, 0.0], "In143": [0.03, 2.8, 2.85], "In139": [-2.83, -0.06, 2.85], "In107": [-2.82, -2.98], "In111": [0.16, 2.79, -3.02], "In121": [3.03, 2.8, -0.11], "In137": [3.02, 2.85], "In124": [-2.83, -3.06, -0.11], "In144": [0.16, -3.05, 2.85], "In105": [3.01, -0.07, -2.97], "In112": [0.03, -3.04, -3.02], "In122": [3.02, -3.05, 0.0]}}, "change of HSE06's formation energy in a cell of twice the area, eV": 0.03, "higher_forms_without_the_electronic_search": {"r²SCAN": [{"eV_higher": 1.1, "net_spin_moment_mu_B": 0, "new_bonds_angstrom": {"P115–P135": 2.26, "P120–P193": 2.25, "P132–P193": 2.26, "P135–P193": 2.16}, "broken_bonds_angstrom": {"P135–In137": 4.25}}, {"eV_higher": 1.21, "net_spin_moment_mu_B": 0, "new_bonds_angstrom": {"In105–P193": 2.83, "P115–P120": 2.26, "P120–P132": 2.25, "P120–P193": 2.16, "In122–P193": 2.88, "P135–P193": 2.25}, "broken_bonds_angstrom": {"In105–P120": 4.11, "In112–P120": 3.45, "P120–In122": 4.21}}]}}, {"charge": "+1", "formation_energy_eV": {"HSE06": 2.22, "HISS": 2.47, "r²SCAN": 2.41}, "in_HSE06": {"net_spin_moment_mu_B": 1, "atoms": [{"atom": "P193", "bonds_angstrom": {"P135": 2.272, "P132": 2.272, "P115": 2.273}, "bond_angles_degrees": [108.6, 109.2, 109.4], "iao_charge": 0.28}, {"atom": "P120", "bonds_angstrom": {"In122": 2.542, "In105": 2.556, "In112": 2.565}, "bond_angles_degrees": [107.7, 108.4, 109.6], "iao_charge": -0.27, "iao_charge_in_the_clean_stack": -0.32}], "new_bonds_angstrom": {"P115–P193": 2.27, "P132–P193": 2.27, "P135–P193": 2.27}, "largest_move_of_a_host_atom_angstrom": {"within 5 Å": 0.28, "beyond": 0.1}, "hirshfeld_spins": {"P120": 0.32, "P193": 0.17, "P115": 0.07, "P135": 0.05}, "hyperfine_couplings_MHz": [{"atom": "P193", "isotope": "P-31", "isotropic": 2124.7, "principal_values": [2087.5, 2095.0, 2191.4]}, {"atom": "P120", "isotope": "P-31", "isotropic": 778.9, "principal_values": [667.2, 669.4, 1000.2]}, {"atom": "P115", "isotope": "P-31", "isotropic": 131.6, "principal_values": [108.1, 113.1, 173.4]}, {"atom": "P135", "isotope": "P-31", "isotropic": 48.4, "principal_values": [29.8, 33.0, 82.4]}], "localised_orbitals": [{"eV": -0.05, "spin": "up", "filling": 1.0, "share_on_the_near_atoms": 0.74, "largest_shares": {"P120": 0.26, "P193": 0.16, "P115": 0.07, "P135": 0.06}}, {"eV": 0.77, "spin": "down", "filling": 0.0, "share_on_the_near_atoms": 0.7, "largest_shares": {"P120": 0.21, "P193": 0.13, "P115": 0.08, "P135": 0.06}}], "included_correction_for_periodic_images_eV": 0.03, "near_atoms_angstrom": {"P193": [0.04, -0.06, -0.04], "P115": [-1.28, 1.27, -1.32], "P135": [1.35, 1.24, 1.29], "P132": [-1.26, -1.37, 1.29], "P120": [1.57, -1.62, -1.51], "In123": [-2.87, 2.84, 0.01], "In143": [0.02, 2.85, 2.88], "In107": [-2.79, -0.17, -2.94], "In139": [-2.86, -0.04, 2.88], "In111": [0.15, 2.77, -2.99], "In121": [3.0, 2.79, -0.09], "In137": [2.99, -0.16, 2.83], "In144": [0.14, -3.01, 2.83], "In124": [-2.81, -3.02, -0.1], "In105": [3.06, -0.16, -2.99], "In112": [0.13, -3.08, -3.04], "In122": [3.07, -3.09, -0.07]}}, "change of HSE06's formation energy in a cell of twice the area, eV": 0.06}, {"charge": "0", "formation_energy_eV": {"HSE06": 2.76, "HISS": 3.16, "r²SCAN": 2.76}, "in_HSE06": {"net_spin_moment_mu_B": 0, "atoms": [{"atom": "P193", "bonds_angstrom": {"P115": 2.281, "P135": 2.289, "P132": 2.291}, "bond_angles_degrees": [108.2, 108.9, 109.2], "iao_charge": 0.17}], "new_bonds_angstrom": {"P115–P193": 2.28, "P132–P193": 2.29, "P135–P193": 2.29}, "largest_move_of_a_host_atom_angstrom": {"within 5 Å": 0.29, "beyond": 0.12}, "localised_orbitals": [{"eV": 0.32, "spin": "both", "filling": 1.0, "share_on_the_near_atoms": 0.75, "largest_shares": {"P120": 0.32, "P193": 0.14, "P115": 0.06, "P135": 0.05}}], "included_correction_for_periodic_images_eV": 0.0, "near_atoms_angstrom": {"P193": [0.0, 0.0, 0.0], "P115": [-1.34, 1.33, -1.28], "P135": [1.3, 1.31, 1.35], "P132": [-1.32, -1.31, 1.34], "P120": [1.67, -1.74, -1.61], "In107": [-2.76, -0.16, -2.91], "In111": [0.14, 2.75, -2.95], "In137": [2.95, -0.13, 2.8], "In121": [2.98, 2.78, -0.08], "In144": [0.12, -2.97, 2.8], "In123": [-2.9, 2.87, 0.03], "In124": [-2.79, -3.0, -0.09], "In139": [-2.9, -0.03, 2.9], "In143": [0.01, 2.9, 2.91], "In105": [3.09, -0.25, -3.01], "In112": [0.22, -3.13, -3.07], "In122": [3.1, -3.13, -0.15]}}, "change of HSE06's formation energy in a cell of twice the area, eV": 0.1, "higher_forms_without_the_electronic_search": {"HSE06": [{"eV_higher": 0.09, "net_spin_moment_mu_B": 0, "new_bonds_angstrom": {"P115–P193": 2.26, "P120–P193": 2.26, "P135–P193": 2.25}}], "r²SCAN": [{"eV_higher": 0.03, "net_spin_moment_mu_B": 0, "new_bonds_angstrom": {"P115–P193": 2.53, "P120–P193": 2.54, "P132–P193": 2.36, "P135–P193": 2.36}}, {"eV_higher": 0.08, "net_spin_moment_mu_B": 0, "new_bonds_angstrom": {"P115–P193": 2.26, "P120–P193": 2.27, "P135–P193": 2.25}}]}}, {"charge": "−1", "formation_energy_eV": {"HSE06": 4.02, "HISS": 4.63, "r²SCAN": 3.73}, "in_HSE06": {"net_spin_moment_mu_B": 1, "atoms": [{"atom": "P193", "bonds_angstrom": {"P135": 2.281, "P115": 2.33, "P120": 2.39}, "bond_angles_degrees": [115.8, 116.1, 124.5], "iao_charge": 0.01}], "new_bonds_angstrom": {"P115–P193": 2.33, "P120–P193": 2.39, "P135–P193": 2.28}, "largest_move_of_a_host_atom_angstrom": {"within 5 Å": 0.24, "beyond": 0.15}, "hirshfeld_spins": {"P193": 0.3, "P120": 0.14, "P115": 0.11, "P135": 0.06}, "hyperfine_couplings_MHz": [{"atom": "P193", "isotope": "P-31", "isotropic": 1403.7, "principal_values": [1277.1, 1297.4, 1636.7]}, {"atom": "P120", "isotope": "P-31", "isotropic": 450.4, "principal_values": [411.5, 416.7, 523.1]}, {"atom": "P115", "isotope": "P-31", "isotropic": 315.8, "principal_values": [285.3, 290.8, 371.4]}, {"atom": "In122", "isotope": "In-115", "isotropic": 198.6, "principal_values": [189.9, 193.5, 212.5]}], "localised_orbitals": [{"eV": -0.2, "spin": "up", "filling": 1.0, "share_on_the_near_atoms": 0.7, "largest_shares": {"P193": 0.27, "P132": 0.1, "P115": 0.07, "P120": 0.07}}, {"eV": -0.05, "spin": "down", "filling": 1.0, "share_on_the_near_atoms": 0.75, "largest_shares": {"P193": 0.28, "P120": 0.1, "P115": 0.09, "P132": 0.08}}, {"eV": 0.87, "spin": "up", "filling": 1.0, "share_on_the_near_atoms": 0.73, "largest_shares": {"P193": 0.22, "P120": 0.15, "P115": 0.12, "P135": 0.07}}], "included_correction_for_periodic_images_eV": 0.04, "near_atoms_angstrom": {"P193": [0.73, 0.53, -0.75], "P132": [-1.22, -1.44, 1.27], "P135": [1.5, 1.31, 1.25], "P115": [-1.3, 1.42, -1.47], "P120": [1.61, -1.57, -1.47], "In143": [0.03, 2.77, 2.82], "In139": [-2.8, -0.24, 2.81], "In107": [-2.79, -0.12, -2.91], "In123": [-2.88, 2.82, -0.01], "In137": [2.97, -0.18, 2.8], "In124": [-2.78, -3.0, 0.06], "In144": [-0.02, -3.03, 2.81], "In111": [0.12, 2.86, -3.03], "In121": [3.07, 2.85, -0.06], "In112": [0.12, -3.04, -2.96], "In105": [3.07, -0.12, -2.97], "In122": [3.04, -3.11, -0.03]}}, "change of HSE06's formation energy in a cell of twice the area, eV": 0.09, "higher_forms_without_the_electronic_search": {"HSE06": [{"eV_higher": 0.13, "net_spin_moment_mu_B": 1, "new_bonds_angstrom": {"P115–P193": 2.28, "P135–P193": 2.29}}], "r²SCAN": [{"eV_higher": 0.12, "net_spin_moment_mu_B": 1, "new_bonds_angstrom": {"P120–P193": 2.43, "P132–P193": 2.29, "P135–P193": 2.31}}]}}], "to_add_to_HSE06's_formation_energies_eV": {"with P from InP that is in equilibrium with the element In": 0.67, "with In from InP that is in equilibrium with the element P": -0.67}, "HSE06's levels beyond that range, without the electronic search, eV": {"−1/−2": 1.48}, "agreement_of_the_functionals": {"formation_energies_of_one_sign": "4 of 4"}, "run_times": ["r²SCAN relaxation in our DFT code, 17 runs (192 atoms): 85 to 738 s each on 16 vCPUs (AMD EPYC, Intel Xeon, Intel Xeon 6975P-C).", "search of the defect's forms with the learned potential PET-MAD, 2 runs (192 atoms): 74 to 94 s each on 16 vCPUs (AMD EPYC, Intel Xeon).", "r²SCAN single point with a search for lower states in our DFT code, 7 runs (192 atoms): 127 to 605 s each on 32 vCPUs (AMD EPYC, AMD EPYC 9755, Intel Xeon).", "r²SCAN rough single points on the proposed forms in our DFT code, 6 runs (192 atoms): 115 to 403 s each on 16 vCPUs (AMD EPYC, Intel Xeon, Intel Xeon 6975P-C).", "r²SCAN relaxation in our DFT code, 10 runs (192 atoms): 150 to 604 s each on 32 vCPUs (AMD EPYC, Intel Xeon).", "relaxations with a learned potential, and not DFT, 10 runs (192 atoms): 3 to 11 s each on one shared H100.", "HSE06 relaxation in our DFT code, 8 runs (192 atoms): 234 to 2,038 s each on 32 vCPUs (AMD EPYC, Intel Xeon).", "HSE06 single point with a search for lower states in our DFT code (192 atoms): 58 s on one H200.", "HSE06 relaxation in our DFT code, 6 runs (192 to 384 atoms): 23 to 160 s each on one H100.", "HSE06 single point with a search for lower states in our DFT code, 9 runs (192 atoms): 59 to 67 s each on one H100.", "HISS single point with a search for lower states in our DFT code, 5 runs (192 atoms): 74 to 92 s each on one H100.", "TASK single point with a search for lower states in our DFT code, 4 runs (192 atoms): 16 to 19 s each on one H100.", "TASK single point with a search for lower states in our DFT code (192 atoms): 143 s on 32 vCPUs (AMD EPYC)."]}